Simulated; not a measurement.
{"formula": "Ca5P8", "space_group": "C2/m", "property": "point defect", "of": {"defect": "Ge on P's site", "site": ["P", "4i", 0.4475, 0, 0.3366]}, "method": {"name": "r²SCAN supercell at one k-point, searched from several starting structures in PBEsol, corrected for its size, and set against HSE06's band edges", "program": "VASP 6.6.1, with our DFT code for the band edges and the permittivity, and pydefect 0.10.1 for the correction", "known_error": "Twenty-four acceptors' levels were 0.26 eV from measured ones on average, and mostly too deep; formation energies were 0.5 eV off for Schottky and Frenkel pairs, nearly all in halides, and a like calculation of neutral oxygen vacancies was 0.8 eV off."}, "notes": ["Charges from +1 to −1 were calculated, in a supercell of 52 atoms whose images lie 10.9 Å apart. There, at one mean-value k-point, away from Γ, VASP relaxed nine defect structures with PBEsol, and then, with r²SCAN, the best at each charge that the defect held. A relaxation stops, often at its first step in the second functional, once it is predicted to gain under 4 meV more in the first or 8 meV in the second, and that gain is counted. One that runs out of steps may have up to 50 meV left. The size correction (after Kumagai and Oba) uses a static permittivity of 13.9 to 18.7 by axis. Of three sites it is on the one that is lowest at a charge of −1, by 1.62 and 1.64 eV in PBEsol. Its other charges were started only there, and on another site its levels may differ.", "Only the nearest neighbours are listed, so longer bonds may be left out.", "The remaining notes are on the crystal's structure and ground state.", "The gap in r²SCAN is typically 20 to 30% too narrow, by our tests."], "structure": {"cell": {"a": 6.911, "b": 11.901, "c": 7.487, "beta": 108.2}, "sites": [["Ca", "2a", 0, 0, 0], ["Ca", "4g", 0, 0.325, 0], ["Ca", "4h", 0, 0.1654, 0.5], ["P", "4i", 0.2784, 0, 0.7422], ["P", "4i", 0.4475, 0, 0.3366], ["P", "8j", 0.2315, 0.3476, 0.7401]], "relaxed_in": "r²SCAN", "starting_structure": "a calculated one from the Materials Project"}, "values": {"host_band_gap_eV": 1.88, "stable_charges": [1, -1], "transition_levels": [{"charges": "+1/-1", "above_valence_band_eV": 0.2, "below_conduction_band_eV": 1.68}], "formation_energy_with_fermi_level_at_valence_band_top_eV": {"+1": 0.58, "-1": 0.99}, "formation_energy_with_fermi_level_in_mid_gap_eV": 0.05, "growth_for_these_energies": {"favours_the_defect": "most", "chemical_potentials_from_elements_at_0_K_eV": {"Ge": -0.19, "P": -0.41}, "in_equilibrium_with": ["solid CaP from the Materials Project", "solid Ca₃Ge₂P₄ from the Materials Project"]}}, "ground_state": {"method": "r²SCAN", "program": "our DFT code", "energy_above_hull_meV_per_atom": 0, "magnetic_order": "none"}, "notes_on_the_results": {"notes": ["Aligned by the mean electrostatic potential, HSE06's valence-band top lies 0.32 eV below r²SCAN's, and its conduction-band bottom 0.15 eV above r²SCAN's, whose gap is 1.41 eV with the supercell's settings. Unless it is said below, a deep level stays put while those edges move, so its depth changes by that edge's shift.", "The level (+1/−1) takes more than one electron at once (negative U), and there the charge 0 lies 0.17 eV higher by a hydrogen-like estimate.", "At a charge of −1, it has 4 P at 2.31 to 2.39 Å, where P had 4 P at 2.15 to 2.32 Å. At a charge of +1, it has 3 P at 2.25 Å, where P had 4 P at 2.15 to 2.32 Å (of which 1 P is now 3.03 Å away), and lies 0.3 Å off the site.", "With the Fermi level less than 0.89 eV below the conduction-band bottom its energy is below zero, so it would form until it had pushed the Fermi level back."]}, "run_times": {"this_property": ["Our DFT code, r²SCAN single point (13 atoms, 32 k-points): 10 s on 4 vCPUs (AMD EPYC).", "Our DFT code, HSE06 single point with band energies (13 atoms, 63 k-points, bands at 5 k-points): 3.4 min on 16 vCPUs (AMD EPYC).", "Our DFT code, r²SCAN single point with band energies (13 atoms, 63 k-points, bands at 4 k-points): 10 s on 4 vCPUs (AMD EPYC).", "Our DFT code, r²SCAN DFPT Γ-point phonons, permittivity and Born charges with their ground state (13 atoms, 84 k-points, further k-points of its own for the field's response): 61 s on 16 vCPUs (AMD EPYC).", "pydefect, finite-size charge corrections, 10 runs: 2 to 3 s each on 4 vCPUs, summing to 23 s.", "Its runs, timed or not, include those on the perfect crystal, and any on an element, but not those behind its hull of competing phases."]}}